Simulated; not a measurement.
{"material": "amorphous Zr₄₃Ba₂₉Ta₂₃Al₅ oxide", "family": "optical oxide films and glasses", "design": {"base": "Zr", "second": "Ba", "second_percent": 29, "third": "Al", "third_percent": 5, "fourth": "Ta", "fourth_percent": 23}, "nominal_atomic_percent": {"Al": 1.79, "Ba": 10.36, "O": 64.29, "Ta": 8.21, "Zr": 15.36}, "method": "One cell of this glass, which learned potentials quenched from the melt and DFT then relaxed. One cell's values scatter about the glass's. Springs kept the hot anions from pairing. So fast a quench leaves more disorder than a real glass has, and the composition may really crystallise or unmix. VASP then calculated the cells in r²SCAN+rVV10 at one k-point, without spin. A cell counts as relaxed if no force is over 0.15 eV/Å. A learned potential proposes how the ions follow a strain or a field, and directions in which it slides are pinned. That can leave one cell's modulus a fifth too high. The moduli are Voigt's averages, an upper bound. Neighbours are counted within 1.32 times the cation's usual distance to its three nearest anions, and their means are over the cations. The mean bond length averages each kind of bond's median. The formation energy is from the elements' crystals and molecules, whose runs had their own cutoff and k-meshes, with no correction. The electrons' responses are plain r²SCAN's. The spectrum is of independent electrons on a finer mesh, with the empty bands raised by HSE06's shift. Tauc's line is fitted where α is 30,000 to 200,000 per cm, and no gap is given where it ends well below the cells' lowest transitions. The index is at 633 nm, from ε∞ in a finite field, with that spectrum's dispersion.", "check_against_measurements": {"summary": "Against measurements on dense films and bulk glasses of oxides and oxynitrides, this method's mean error, and its root-mean-square error in a change, were: density 1% low and 5% (45 cases); Young's modulus 18% low and 21% (29 cases); index 1% high and 3% (34 cases); dielectric constant κ 3% low and 37% (76 cases); Tauc gap 13% low and 23% (31 cases, and 1 with no value). Over amorphous materials of all sorts, they were 1% high and 2% for 50 bond lengths, and 1% high and 13% for 53 coordination numbers. No formation energy or thermal conductivity was compared.", "properties": {"density": {"bar": "met", "least_change_taken_as_resolved": "12%"}, "Young's modulus": {"bar": "missed, with an error in a change of 21% (23% among films), against a bar of 11% and 64% for predicting no change", "least_change_taken_as_resolved": "26%"}, "refractive index": {"bar": "missed, with an error in a change of 4.1% among films, against a bar of 3.5% and 19% for predicting no change", "least_change_taken_as_resolved": "7%"}, "dielectric constant κ": {"bar": "missed, with an error in a change of 37% (45% among films), against a bar of 15% and 90% for predicting no change", "least_change_taken_as_resolved": "57%"}, "Tauc gap": {"bar": "missed, with an error in a change of 23%, against a bar of 9% and 39% for predicting no change", "least_change_taken_as_resolved": "26%"}, "mean bond length": {"bar": "missed, with an error in a change of 2.7% among films, against a bar of 2% and 22% for predicting no change", "least_change_taken_as_resolved": "4%"}, "mean coordination number": {"bar": "missed, with an error in a change of 13% (15% among films), against a bar of 10% and 69% for predicting no change", "least_change_taken_as_resolved": "17%"}}}, "known_limit": "In the comparison with measurements, five of nine films with much La or Zr had a calculated κ of 1.6 to 1.8 times the measured one, though two of LaLuO₃ had a third too little. So a rise in κ that comes from adding either may not be real.", "atoms_in_the_cell": {"Al": 2, "Ba": 10, "O": 63, "Ta": 8, "Zr": 15}, "density_g_per_cm3": 5.783, "youngs_modulus_gpa": 78.956, "mean_coordination": 6.257, "mean_bond_length_angstrom": 2.3, "formation_energy_ev_per_atom": -3.392, "static_dielectric_constant": 15.914, "refractive_index": 1.975, "tauc_gap_ev": 5.102, "bulk_modulus_gpa": 74.131, "shear_modulus_gpa": 29.851, "electronic_dielectric_constant": 3.779, "hse06_gap_between_levels_at_gamma_ev": 4.973, "failures": [], "structure_from_the_learned_potential": {"cubic_cell_side_angstrom": 11.488, "positions_angstrom": {"Al": [[1.379, 8.562, 9.948], [6.119, 6.882, 10.946]], "Ba": [[3.425, 5.045, 8.169], [1.857, 0.31, 0.734], [9.696, 8.477, 8.927], [2.221, 11.331, 7.903], [6.229, 1.603, 2.193], [1.01, 2.675, 4.765], [1.146, 9.265, 3.188], [5.274, 8.822, 2.404], [6.735, 11.034, 6.741], [8.988, 7.68, 5.016]], "O": [[1.364, 5.352, 1.043], [6.84, 4.372, 1.381], [11.134, 1.185, 9.63], [8.525, 0.464, 0.95], [6.563, 8.114, 6.419], [10.708, 4.565, 3.333], [3.229, 10.944, 2.928], [8.82, 7.68, 2.334], [0.1, 0.075, 3.889], [11.002, 1.306, 1.259], [10.692, 3.592, 10.942], [5.333, 0.79, 4.471], [7.179, 3.115, 5.559], [8.647, 6.512, 7.486], [4.856, 5.461, 10.77], [3.939, 5.466, 1.884], [3.528, 4.038, 5.728], [6.073, 10.75, 0.988], [10.407, 10.069, 1.927], [9.942, 1.655, 4.746], [6.709, 7.891, 9.589], [4.658, 2.905, 0.513], [11.041, 6.902, 6.901], [11.362, 0.703, 6.89], [6.046, 4.941, 7.448], [11.408, 8.803, 10.994], [2.026, 4.75, 3.46], [10.123, 4.126, 5.987], [10.345, 5.959, 9.813], [0.909, 8.902, 8.258], [2.779, 9.688, 10.054], [8.171, 3.0, 11.118], [6.087, 3.078, 9.529], [5.108, 3.633, 3.705], [8.622, 8.971, 11.343], [4.381, 9.958, 7.532], [5.132, 9.775, 4.855], [4.715, 6.987, 4.514], [0.641, 6.981, 4.351], [2.249, 3.676, 10.792], [8.863, 0.149, 9.851], [2.725, 7.034, 6.419], [8.945, 10.786, 4.356], [2.257, 2.214, 2.2], [6.604, 6.995, 1.163], [1.867, 6.839, 10.272], [9.401, 10.57, 7.252], [2.806, 8.135, 1.705], [6.162, 10.537, 9.579], [7.307, 5.531, 10.433], [0.707, 4.62, 8.436], [4.673, 7.965, 11.17], [8.577, 1.718, 7.592], [11.198, 9.42, 5.499], [8.609, 2.389, 2.792], [8.836, 4.083, 8.67], [8.068, 5.395, 3.787], [4.637, 7.429, 8.129], [3.084, 1.135, 5.65], [5.545, 1.925, 7.229], [9.328, 5.519, 0.818], [2.587, 9.681, 5.522], [11.365, 7.316, 1.82]], "Ta": [[7.91, 5.875, 1.975], [3.758, 11.088, 4.664], [9.897, 0.655, 8.244], [5.972, 3.947, 11.153], [10.477, 11.174, 5.383], [9.052, 4.66, 10.529], [0.484, 5.788, 2.895], [10.078, 8.53, 1.044]], "Zr": [[4.887, 2.537, 5.436], [9.735, 0.705, 2.735], [4.743, 9.13, 9.379], [3.168, 6.78, 0.477], [10.363, 5.168, 7.626], [7.437, 10.62, 11.153], [6.723, 6.773, 7.865], [1.042, 8.026, 6.388], [0.722, 4.915, 10.43], [4.397, 8.262, 6.162], [7.049, 3.206, 7.7], [8.867, 3.476, 4.503], [9.778, 1.639, 11.211], [3.966, 5.221, 4.04], [2.847, 3.755, 1.273]]}}, "structure_relaxed_by_dft": {"cubic_cell_side_angstrom": 11.467, "positions_angstrom": {"Al": [[1.402, 8.53, 9.931], [6.12, 6.936, 10.95]], "Ba": [[3.468, 5.019, 8.188], [1.75, 0.116, 0.775], [9.725, 8.487, 8.911], [2.191, 11.391, 7.968], [6.195, 1.569, 2.189], [0.991, 2.608, 4.732], [1.151, 9.197, 3.214], [5.187, 8.784, 2.431], [6.687, 11.036, 6.776], [8.921, 7.712, 5.065]], "O": [[1.36, 5.323, 1.006], [6.906, 4.421, 1.354], [11.096, 1.194, 9.611], [8.477, 0.453, 0.922], [6.57, 8.117, 6.471], [10.664, 4.545, 3.305], [3.219, 10.861, 2.968], [8.822, 7.721, 2.385], [0.114, 0.058, 3.868], [10.944, 1.312, 1.246], [10.648, 3.607, 10.935], [5.309, 0.769, 4.483], [7.131, 3.122, 5.519], [8.653, 6.535, 7.516], [4.878, 5.504, 10.793], [3.909, 5.499, 1.902], [3.49, 4.029, 5.726], [6.077, 10.657, 1.022], [10.452, 10.069, 1.88], [9.896, 1.613, 4.722], [6.722, 8.015, 9.637], [4.705, 2.933, 0.521], [11.016, 6.886, 6.81], [11.327, 0.681, 6.869], [6.06, 5.0, 7.402], [11.429, 8.762, 10.987], [2.028, 4.58, 3.362], [10.079, 4.084, 5.962], [10.37, 5.952, 9.746], [0.906, 8.881, 8.253], [2.752, 9.704, 10.063], [8.119, 3.042, 11.044], [6.03, 3.159, 9.46], [5.023, 3.597, 3.662], [8.652, 8.92, 11.326], [4.328, 9.957, 7.535], [5.133, 9.739, 4.895], [4.654, 6.974, 4.53], [0.841, 6.874, 4.331], [2.289, 3.663, 10.735], [8.86, 0.083, 9.823], [2.743, 6.997, 6.519], [8.926, 10.715, 4.302], [2.276, 2.11, 2.094], [6.6, 7.035, 1.185], [1.888, 6.805, 10.212], [9.352, 10.546, 7.202], [2.738, 8.183, 1.591], [6.094, 10.622, 9.59], [7.295, 5.606, 10.336], [0.712, 4.561, 8.391], [4.657, 7.988, 11.168], [8.532, 1.726, 7.59], [11.178, 9.373, 5.467], [8.578, 2.375, 2.762], [8.83, 4.108, 8.633], [8.056, 5.407, 3.794], [4.66, 7.43, 8.188], [3.062, 1.109, 5.678], [5.532, 1.95, 7.22], [9.317, 5.669, 0.74], [2.574, 9.599, 5.53], [11.356, 7.281, 1.866]], "Ta": [[7.93, 5.942, 1.985], [3.738, 11.027, 4.707], [9.857, 0.649, 8.222], [6.005, 3.973, 11.123], [10.448, 11.13, 5.357], [9.045, 4.71, 10.484], [0.518, 5.724, 2.867], [10.097, 8.498, 1.043]], "Zr": [[4.856, 2.522, 5.425], [9.695, 0.667, 2.721], [4.722, 9.165, 9.398], [3.162, 6.754, 0.456], [10.363, 5.163, 7.576], [7.414, 10.542, 11.131], [6.742, 6.797, 7.944], [1.079, 8.006, 6.385], [0.74, 4.88, 10.384], [4.407, 8.219, 6.201], [7.042, 3.25, 7.657], [8.831, 3.476, 4.458], [9.73, 1.649, 11.182], [3.91, 5.196, 4.037], [2.866, 3.699, 1.258]]}}, "run_times": ["melt and quench on the learned potential PET-MAD-S 1.6 (with VASP's single points, to correct its pressure), 6 runs (98 to 104 atoms): 6,346 to 8,851 s each on 4 vCPUs (AMD EPYC).", "r²SCAN+rVV10 relaxation in VASP, 6 runs (98 to 104 atoms): 733 to 3,769 s each on 16 vCPUs (AMD EPYC).", "r²SCAN response to a field in VASP, 4 runs (98 to 104 atoms): 2,300 to 2,770 s each on 16 vCPUs (AMD EPYC).", "r²SCAN+rVV10 force constants in VASP, 4 runs (98 to 104 atoms): 566 to 979 s each on 16 vCPUs (AMD EPYC, Intel Xeon).", "r²SCAN+rVV10 elastic constants in VASP, 6 runs (98 to 104 atoms): 1,048 to 1,645 s each on 16 vCPUs (AMD EPYC).", "HSE06 levels in VASP, 4 runs (98 to 104 atoms): 314 to 576 s each on 16 vCPUs (AMD EPYC, Intel Xeon).", "r²SCAN optical spectrum in VASP, 4 runs (98 to 104 atoms): 853 to 1,584 s each on 16 vCPUs (AMD EPYC)."]}